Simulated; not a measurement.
{"formula": "Sc3AlO6", "space_group": "Cmc2_1", "property": "spontaneous polarisation and its reversal", "method": {"name": "r²SCAN, by the Berry phase along a path from a relaxed non-polar structure, at 0 K", "program": "The DFT code, with our own scripts for that structure, the path, the branch and the barrier", "known_error": "In our tests on 22 ferroelectric phases, the polarisation at 0 K was typically 28% from the one measured at finite temperature and usually too high, by half or more in all five with barriers under 5 meV per atom. At worst it was 6.6 times the measured one in SrBi₂Ta₂O₉ and 3.5 times in Sn₂P₂S₆, or 1.9 and 2.3 times other published values, which we took up only after seeing those misses. No measurement tests the barrier or the field."}, "notes": ["The polarisation by this route is the change from the reference, a non-polar structure halfway to the reversed crystal, on the one branch that the Berry phase follows over 7 points of a path from there to the crystal, which are interpolated and not relaxed. It is the charge that this route carries, and one that moves other atoms, or turns whole molecules, can give another size or the opposite sign.", "The reference was relaxed with its symmetry held, and is given with its own axes, origin and order of sites.", "The ideal field comes from the path's steepest slope of the energy against the polarisation, with the whole crystal turning over at once. Real crystals switch at far lower fields, by moving the walls between domains, if they don't break down first.", "Of four far references that were found, DFT was given only the two that a learned potential, PET-OMat, chose after relaxing each itself. No value here is the potential's.", "References were sought only in the crystal's primitive cell. An antipolar order that needs a larger cell wasn't tried, and could lie far lower, even below the crystal.", "Beside a near reference, a far one is taken for the top of the polar well only where a firm path with a low barrier leads to it.", "The remaining notes are on the crystal's structure and ground state.", "The gap in r²SCAN is typically 20 to 30% too narrow, by our tests."], "caution": "Some of these results are doubtful; see the notes after them.", "structure": {"cell": {"a": 8.264, "b": 10.385, "c": 5.065}, "sites": [["Sc", "4a", 0, 0.1003, 0], ["Sc", "8b", 0.192, 0.3962, 0.0557], ["Al", "4a", 0, 0.3023, 0.585], ["O", "4a", 0, 0.2861, 0.2408], ["O", "4a", 0, 0.4574, 0.7288], ["O", "8b", 0.1595, 0.2305, 0.7631], ["O", "8b", 0.1618, 0.0227, 0.2779]], "relaxed_in": "r²SCAN", "starting_structure": "a calculated one from the Alexandria database"}, "values": {"spontaneous_polarisation_μC_per_cm2": null, "switching_barrier_upper_bound_meV_per_atom": 187, "polar_well_depth_upper_bound_meV_per_atom": 67.0, "ideal_switching_field_upper_bound_MV_per_cm": 473, "polarisation_by_this_route_μC_per_cm2": 17.5, "its_components_along_the_axes_μC_per_cm2": {"c": -17.5}, "quanta_between_branches_μC_per_cm2": {"c": 37.3}, "shifts_along_the_polarisation_Å": {"Sc1": -0.14, "Sc2": 0.49, "Al": -0.39, "O1": -0.08, "O2": -0.99, "O3": 0.06, "O4": 0.47}, "reference_band_gap_eV": 3.89, "reference_energy_above_the_crystal_meV_per_atom": 169, "reference_structure": {"space_group": "C2/c", "cell": {"a": 8.039, "b": 9.584, "c": 5.639, "beta": 94.04}, "sites": [["Sc", "4e", 0, 0.0576, 0.25], ["Sc", "8f", 0.1338, 0.3864, 0.5364], ["Al", "4c", 0.25, 0.25, 0], ["O", "4e", 0, 0.4746, 0.25], ["O", "4e", 0, 0.7379, 0.25], ["O", "8f", 0.168, 0.2293, 0.2838], ["O", "8f", 0.1776, 0.0451, 0.9743]]}}, "ground_state": {"method": "r²SCAN", "program": "dft", "energy_above_hull_meV_per_atom": 73, "magnetic_order": "none"}, "notes_on_the_results": {"notes": ["The polarisation is given as this route's and not as the crystal's, since another route gives a different one, and might be the easier if the paths were relaxed.", "The shifts of the crystal's sites run from the reference to the crystal, and are measured from the mean of the O atoms. The largest shift in any direction is 1.15 Å, of Sc.", "The path has a hump, 58% of the way from the crystal to the reference. It may be far smaller or absent on a better path, and another route could be easier. Without the hump, the barrier would be the reference's own height.", "The path has a gap at every point that was calculated.", "Another reference, in space group P2_1/m, lies 221 meV per atom above the crystal. Its unrelaxed path's barrier is 221 meV per atom. By that route the polarisation would be 38.5 μC/cm² along +c, since other atoms end in other places, and so more or less charge is carried across the crystal.", "Another reference, in space group C2/c, lies 178 meV per atom above the crystal. Its unrelaxed path's barrier is 236 meV per atom. By that route the polarisation would be 38.5 μC/cm² along +c, since other atoms end in other places, and so more or less charge is carried across the crystal.", "Another reference, in space group C2/c, lies 332 meV per atom above the crystal. Its unrelaxed path's barrier is 332 meV per atom. By that route the polarisation would be 38.5 μC/cm² along +c, since other atoms end in other places, and so more or less charge is carried across the crystal.", "Another reference, in space group P-1, lies 67.0 meV per atom above the crystal, so the polar well is at most that deep. Its unrelaxed path's barrier is 366 meV per atom. By that route the polarisation would be 38.5 μC/cm² along +c, since other atoms end in other places, and so more or less charge is carried across the crystal.", "The search went on to far references, which take a large shear, or a shift of over 1.2 Å for some atom or 0.56 Å as a root mean square. Their paths' values are printed only for comparison, since a real crystal may well not switch by so long a route.", "A far one, in space group P2_1/c, lies 61.5 meV per atom above the crystal. Its unrelaxed path's barrier is 384 meV per atom, and it carries 73.5 μC/cm².", "A far one, in space group P-1, lies 267 meV per atom above the crystal. Its unrelaxed path's barrier is 468 meV per atom, and it carries 17.5 μC/cm².", "The remaining notes are on the crystal's structure and ground state.", "The crystal lies 73 meV per atom above another structure of this formula, one from Alexandria in space group R-3."]}, "run_times": {"this_property": ["r²SCAN relaxation, 13 runs (20 atoms): from 6 s (48 k-points, 2 steps) to 21 s (48 k-points, 13 steps) on 16 vCPUs (AMD EPYC), summing to 2.3 min.", "r²SCAN relaxation, 2 runs (20 atoms): 13 s (40 k-points, 2 steps) and 35 s (48 k-points, 13 steps) on 4 vCPUs (AMD EPYC).", "r²SCAN single point, 7 runs (20 atoms): from 8 s (192 k-points) to 15 s (160 k-points) on 16 vCPUs (AMD EPYC), summing to 71 s.", "r²SCAN single point (20 atoms, 180 k-points): 15 s on 4 vCPUs (AMD EPYC).", "r²SCAN single point with band energies, 9 runs (20 atoms): from 8 s (48 k-points, bands at 30 k-points) to 16 s (48 k-points, bands at 154 k-points) on 16 vCPUs (AMD EPYC), summing to 86 s.", "r²SCAN single point with band energies, 7 runs (20 atoms): from 8 s (40 k-points, bands at 5 k-points) to 15 s (48 k-points, bands at 15 k-points) on 4 vCPUs (AMD EPYC), summing to 78 s.", "r²SCAN single point with Berry-phase polarisation, 16 runs (20 atoms, 80 k-points): 8 to 12 s each on 16 vCPUs (AMD EPYC), summing to 2.7 min.", "r²SCAN single point with Berry-phase polarisation, 35 runs (20 atoms, 80 k-points): 14 to 22 s each on 4 vCPUs (AMD EPYC), summing to 11 min.", "The learned potential PET-OMat, screening of polarisation-switching paths (20 atoms, 4 paths): 18 s on 4 vCPUs (AMD EPYC).", "Together these used 2.9 vCPU-hours."]}}